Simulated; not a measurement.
{"formula": "Sr(OH)2·H2O", "space_group": "Pmc2_1", "property": "relaxed structure and formation energy", "method": {"name": "r²SCAN+rVV10", "program": "dft", "known_error": "On layered crystals in our tests, it missed measured formation enthalpies by 0.08 eV per atom and volumes by 1.9% on average. Its competing phases and elements may have used any of our builds. Put on one zero, their energies agreed within 0.13 meV per atom in nine of ten, but about one magnetic run in fifty ended in another state."}, "notes": ["A learned potential took the relaxation's first steps, and DFT finished it. No distortion of lower symmetry was looked for, except any that an order of spins or orbitals brings, so the crystal may be unstable against one.", "The hull is built from a list of measured and predicted phases of these elements, in the same method. Most of those were relaxed by a learned potential and then loosely by DFT, which in a few left the potential's cell as it was.", "The formation energy leaves out zero-point energy, which matters with so much hydrogen.", "A label such as O1 counts that element's sites, in the structure's order.", "The formation energy is relative to fcc Sr (ferromagnetic in r²SCAN+rVV10, unlike the real metal; the moments lower that metal by about 8 meV per Sr atom), O₂ molecules and H₂ molecules.", "The gap in r²SCAN+rVV10 is typically 20 to 30% too narrow, by our tests."], "caution": "Some of these results are doubtful; see the notes after them.", "values": {"formation_energy_eV_per_atom": -1.678, "energy_above_hull_meV_per_atom": 0, "cohesive_energy_eV_per_atom": 4.16, "band_gap_eV": 5.01, "gap_is_direct": false, "least_direct_gap_eV": 5.04, "density_g_per_cm3": 3.16, "volume_Å3_per_atom": 9.17, "magnetic_order": "none", "dimensions_of_bonding": 2, "is_polar": true, "nearest_neighbours_Å": {"O–H": 0.97, "Sr–O": 2.6}, "neighbours": {"Sr": "8 O at 2.60 to 2.67 Å", "O1": "2 H at 1.00 Å (99° apart) and 2 Sr at 2.65 and 2.67 Å (Sr–O–Sr 87°)", "O2": "1 H at 0.97 Å and 4 Sr (2 at 2.60 and 2 at 2.64 Å)", "O3": "1 H at 0.97 Å and 2 Sr at 2.64 Å (Sr–O–Sr 88°)", "H1 and H2": "1 O at 0.97 Å, facing 1 O at 2.35 to 2.40 Å (O–H···O 175 to 177°)", "H3": "1 O at 1.00 Å, facing 1 O at 1.63 Å (O–H···O 171°)"}, "shortest_distances_of_other_pairs_Å": {"Sr–Sr": 3.65}, "lowest_mixture_of_other_formulas": [{"formula": "Sr(OH)2", "space_group": "Pnma", "share_of_atoms": 0.547, "formation_energy_eV_per_atom": -2.013, "structure_is_from": "the Materials Project"}, {"formula": "Sr(OH)2·8H2O", "space_group": "P4/ncc", "share_of_atoms": 0.453, "formation_energy_eV_per_atom": -1.251, "structure_is_from": "the Materials Project"}], "energy_above_that_mixture_meV_per_atom": -10}, "measured": ["Measured: formation enthalpy -302.3 kcal/mol for Sr(OH)2(H2O) (298 K)."], "structure": {"cell": {"a": 3.646, "b": 6.117, "c": 6.578}, "sites": [["Sr", "2a", 0, 0.1317, 0], ["O", "2a", 0, 0.2837, 0.3767], ["O", "2b", 0.5, 0.0632, 0.7162], ["O", "2b", 0.5, 0.4426, 0.011], ["H", "2b", 0.5, 0.2029, 0.648], ["H", "2b", 0.5, 0.4696, 0.1556], ["H", "4c", 0.2091, 0.3766, 0.4245]], "relaxed_in": "r²SCAN+rVV10", "before_relaxation": {"source": "a calculated one from the Materials Project", "space_group": "Pmc2_1", "cell": {"a": 3.664, "b": 6.123, "c": 6.621}, "sites": [["Sr", "2a", 0, 0.1299, 0], ["O", "2a", 0, 0.2862, 0.3751], ["O", "2b", 0.5, 0.0643, 0.7156], ["O", "2b", 0.5, 0.4432, 0.0092], ["H", "2b", 0.5, 0.2052, 0.6493], ["H", "2b", 0.5, 0.4692, 0.1534], ["H", "4c", 0.2095, 0.3786, 0.4228]]}}, "notes_on_the_results": {"notes": ["Through its 8 O, Sr shares faces with 4 Sr, and corners with 4 Sr.", "The strongest bonds, judged by their lengths, form layers, and the shortest contact between those is O–H at 1.63 Å. Between atoms other than H it is O–O at 2.63 Å.", "Learned potentials relaxed some other structures of this formula and put them higher, and DFT didn't calculate them, so one may still be lower. The nearest is in space group P1, and is estimated to lie about 30 meV per atom higher.", "The relaxed crystal is itself among the listed phases, one from the Materials Project, and the Materials Project or the COD lists a sample in its space group.", "No moments survive from a start with parallel spins.", "The band gap is indirect, from the zone-boundary point k = (0, 0.5, 0) to Γ. The least direct gap lies at Γ. Here k is in the reciprocal axes of the conventional cell."]}, "run_times": {"relaxation_and_ground_state": ["r²SCAN+rVV10 single point (16 atoms, 60 k-points, spin-polarised): 9 s on 4 vCPUs (AMD EPYC).", "r²SCAN+rVV10 relaxation (16 atoms, 60 k-points, 9 steps): 10 s on 4 vCPUs (AMD EPYC).", "r²SCAN+rVV10 relaxation (16 atoms, 240 k-points, 2 steps): 10 s on 16 vCPUs (AMD EPYC).", "r²SCAN+rVV10 single point with band energies (16 atoms, 60 k-points, bands at 102 k-points): 7 s on 16 vCPUs (AMD EPYC).", "r²SCAN+rVV10 single point with band energies (16 atoms, 60 k-points, bands at 15 k-points): 6 s on 4 vCPUs (AMD EPYC).", "Together these used 6.2 vCPU-minutes."]}}